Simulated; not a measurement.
{"formula": "Ti2PdPt5", "space_group": "Pbam", "property": "orbital make-up of the electronic states", "method": {"name": "r²SCAN, with Löwdin's projections of the states", "program": "our DFT code", "known_error": "In our tests on 61 crystals, our DFT code and VASP agreed within 0.05 eV on a centre and 1 point on a share nine times in ten, but another choice of orbitals often changes a share by 10 to 60% of itself, and typically moves a centre by 0.1 eV, or by 0.3 for an early metal's d and 0.7 for a metal's p."}, "notes": ["Our DFT code projects the states on free atoms' orbitals, made orthogonal by Löwdin's method, and our own script averages over energy, so counts and shares are approximate.", "A shell's centre is the mean energy of the middle 80% of its filled states, over all its element's atoms, and its marks are the means around their 10% and 90% points. Its count includes its share of the bonds, so a formally empty shell has one too.", "Energies are from the Fermi level, and states are counted down to −12 eV, or −17 for Ti 3d. A shell may have gaps between its marks, so its centre is a mean and needn't be a level. Weight in a distant band can pull a mark far out, and the centre too.", "Densities of states are of both spins, and are converged to about 5%, except beside narrow peaks and in dips. Those at the Fermi level are averaged over about 0.1 eV, so beside a steep edge they take in its tail.", "The rest of the states lies in shells that aren't named, such as most elements' outer s, or in no orbital, as between the atoms. Most metals' empty p shells aren't projected on, so their neighbours' counts and shares take in part of that weight.", "These states are calculated without spin–orbit coupling, which would split Pt 5d."], "structure": {"cell": {"a": 5.532, "b": 11.067, "c": 3.923}, "sites": [["Ti", "4g", 0.2477, 0.3747, 0], ["Pd", "2b", 0, 0, 0.5], ["Pt", "2d", 0, 0.5, 0.5], ["Pt", "4g", 0.2488, 0.1242, 0], ["Pt", "4h", 0.0006, 0.7498, 0.5]], "relaxed_in": "r²SCAN", "starting_structure": "a calculated one from the Alexandria database"}, "values": {"filled_shells": {"Ti 3d": {"electrons_per_atom": 2.7, "centre_eV": -3.46, "lower_mark_eV": -6.4, "upper_mark_eV": -1.2}, "Pd 4d": {"electrons_per_atom": 9.2, "centre_eV": -3.8, "lower_mark_eV": -6.1, "upper_mark_eV": -1.6}, "Pt 5d": {"electrons_per_atom": 9.0, "centre_eV": -4.17, "lower_mark_eV": -6.4, "upper_mark_eV": -1.6}}, "states_at_the_fermi_level_per_eV_per_atom": 0.21, "mean_states_per_eV_per_atom_in_ranges_from_the_fermi_level": {"−1.5 to 0 eV": 0.48, "−0.3 to 0 eV": 0.17, "0 to 0.3 eV": 0.76, "0 to 1.5 eV": 1.43}, "shares_at_the_fermi_level_percent": {"Ti 3d": 59, "Pt 5d": 25, "Pd 4d": 4, "the rest": 12}, "states_at_the_fermi_level_per_eV_per_atom_of_its_element": {"Ti 3d": 0.49, "Pd 4d": 0.066, "Pt 5d": 0.083}}, "ground_state": {"method": "r²SCAN", "program": "our DFT code", "energy_above_hull_meV_per_atom": 4, "magnetic_order": "none"}, "notes_on_the_results": {"notes": ["Within 1.5 eV of the Fermi level the density of states, per eV and atom and averaged over about 0.1 eV, is highest (2.18) at +0.45 eV. It stays above half of that from +0.23 to +1.23 eV. Within 1.5 eV of the Fermi level it is lowest (0.16) at −0.15 eV."]}, "run_times": {"this_property": ["Our DFT code, r²SCAN single point with density of states (16 atoms, 252 k-points, 1,224-point k-mesh for the density of states): 55 s on 16 vCPUs (AMD EPYC)."]}}